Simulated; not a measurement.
{"formula": "Nb14MoSn", "space_group": "P4/mmm", "property": "optical response and colour of a metal", "method": {"name": "r²SCAN", "program": "dft", "known_error": "In our tests on 21 metals, its reflectance near 633 nm missed the measured one by 4 percentage points in the median, but by 19 to 28 in copper, TiN and AuAl₂, and in an earlier test by 38 in VN."}, "notes": ["The spectrum is that of independent particles, without local fields or spin–orbit coupling. The free electrons' damping isn't calculated, but taken as 0.1 eV. The transitions between bands are smeared by 0.1 eV, and their lifetimes, which would smooth peaks and dips, are left out.", "A reflectance is a flat surface's at normal incidence, and the colour is that of its mirror reflection in daylight. They and ε are means over polarisations. The film is free-standing and has that mean ε, and the sunlight is AM1.5G. The sphere is far smaller than the wavelength, and a value for a range is a mean over photon energy.", "The lowest plasmon is taken as the first energy at which ε₁ rises through zero with an ε₂ under 2, or under 5 if that zero is sharp. The strongest peak of energy loss can lie far higher. Over 8 eV ε₁ often grazes zero, so the plasmon can be many eV wide, and another zero could have counted. Its energy hasn't been tested against measurement."], "values": {"unscreened_plasma_energy_of_free_electrons_eV": 5.16, "least_unscreened_plasma_energy_over_polarisations_eV": 5.1, "polarisation_of_plasmon_and_onset": "none, as they are those of the mean ε", "lowest_plasmon_eV": 11.26, "interband_onset_eV": null, "reflectance_percent": {"450 nm": 56, "550 nm": 56, "633 nm": 63, "650 nm": 64}, "permittivity_at_633_nm": {"ε1": -8.3, "ε2": 22}, "interband_ε2": {"0.5 eV": 111, "0.75 eV": 72, "1 eV": 50, "1.25 eV": 40, "1.5 eV": 31, "2 eV": 21, "3 eV": 19, "5 eV": 16}, "plasmonic_quality_−ε1/ε2_at_633_nm": 0.37, "colour_CIELAB": {"L*": 80, "a*": 4, "b*": 2, "C*": 5}, "sunlight_absorbed_by_an_opaque_piece_percent": 33, "daylight_through_a_10_nm_film_percent": 21, "width_of_hyperbolic_range_eV": 0.0, "absorption_of_a_small_sphere_in_water_um2_per_um3": {"400 to 700 nm": 13, "700 to 1350 nm": 3.5}, "mean_interband_ε2_from_800_to_2500_nm": 56}, "structure": {"cell": {"a": 6.618, "c": 6.606}, "sites": [["Nb", "1a", 0, 0, 0], ["Nb", "1c", 0.5, 0.5, 0], ["Nb", "2e", 0, 0.5, 0.5], ["Nb", "2f", 0, 0.5, 0], ["Nb", "8r", 0.2423, 0.2423, 0.2488], ["Mo", "1b", 0, 0, 0.5], ["Sn", "1d", 0.5, 0.5, 0.5]], "relaxed_in": "r²SCAN", "starting_structure": "a calculated one from the Alexandria database"}, "ground_state": {"method": "r²SCAN", "program": "dft", "energy_above_hull_meV_per_atom": 34, "magnetic_order": "none"}, "notes_on_the_results": {"notes": ["The free electrons' plasma energy is 5.16 eV (5.1 across c and 5.3 along c). The mean ε₁ first rises through zero at 3.47 eV, but with an ε₂ of 16 that is too damped to count as a plasmon. The lowest zero that is sharp, or has little loss, is the plasmon at 11.26 eV.", "Up to 8 eV, the mean ε₂ of the transitions between bands has a local peak of 22 at 4.5 eV. It is already over 1 at 0.3 eV, the lowest energy that is looked at, so no onset is given. A clear window, in which it stays under 1 just above the plasmon, is looked for only where the plasmon lies under 5 eV.", "The absorption of a small sphere of it in water has no strong, clear peak between 0.5 and 5 eV, but rises to 31 μm² per μm³ by 5 eV. The sphere's plasmon needs ε₁ near −3.5 and a small ε₂.", "From 3.49 eV to 3.74 eV, ε₁ is negative for one polarisation and positive for another, and that is the widest of several such stretches. But to count as hyperbolic it has to be larger in size than ε₂ in both, and no such range is 0.05 eV wide. Within that stretch it comes nearest at 3.60 eV, where ε is 0.63 + 16i across c and −0.29 + 17i along c."]}, "run_times": {"this_property": ["r²SCAN single point with independent-particle optics (16 atoms, 200 k-points, 100-point k-mesh for the optics, 270 bands, k·p interpolation between the k-points): 2.3 min on 4 vCPUs (AMD EPYC)."]}}